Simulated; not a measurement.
{"formula": "Na2CuHgCl6", "space_group": "P1", "property": "band gap", "method": {"name": "HSE06, without phonons or spin–orbit coupling, but for the values that name the coupling", "program": "dft", "known_error": "In our tests on 44 magnetic insulators of 3d metals, HSE06 missed the measured gap, mostly an edge of absorption, by 0.7 eV on average, and was usually too wide."}, "notes": ["Whether the gap is direct is judged in the zone of the magnetic cell, which is twice as large as the crystal's primitive cell and folds its bands.", "Excitations within a partly filled d shell can absorb light far below this gap.", "That is with the moments along c, and is only an estimate, since a magnet's band edges may be other states in the two methods.", "The remaining notes are on the crystal's structure and ground state.", "r²SCAN binds monovalent Cu in halides too weakly against divalent Cu and the metal, by 0.3 to 0.5 eV for each Cu atom in our tests against measurement. So it makes the real CuCl, CuBr and CuI unstable, and halides with less Cu too stable.", "r²SCAN+rVV10 can choose the wrong magnetic order, or give one to a crystal that really has none."], "structure": {"cell": {"a": 6.522, "b": 6.705, "c": 6.95, "alpha": 66.38, "beta": 63.89, "gamma": 64}, "sites": [["Na", "1a", 0, 0, 0], ["Na", "1a", 0.4656, 0.5218, 0.5264], ["Cu", "1a", 0.6779, 0.6829, 0.9419], ["Hg", "1a", 0.187, 0.2007, 0.4152], ["Cl", "1a", 0.3216, 0.604, 0.164], ["Cl", "1a", 0.4065, 0.0951, 0.6625], ["Cl", "1a", 0.5908, 0.895, 0.1767], ["Cl", "1a", 0.7666, 0.4401, 0.7421], ["Cl", "1a", 0.9164, 0.2946, 0.2247], ["Cl", "1a", 1.0141, 0.7896, 0.7188]], "relaxed_in": "r²SCAN+rVV10", "starting_structure": "a calculated one from the Alexandria database"}, "values": {"band_gap_eV": 2.71, "gap_type": "indirect, but nearly direct", "least_direct_gap_eV": 2.74, "band_gap_with_spin_orbit_eV": 2.69, "sizes_of_the_largest_moments_within_atomic_spheres_μB": {"Cu": 0.65}}, "ground_state": {"method": "r²SCAN+rVV10", "program": "dft", "energy_above_hull_meV_per_atom": 38, "band_gap_eV": 1.19, "band_gap_with_spin_orbit_eV": 1.17, "magnetic_order": "antiferromagnetic"}, "notes_on_the_results": {"notes": ["The gap with spin–orbit coupling is HSE06's, less the 0.02 eV that the coupling takes from the gap in r²SCAN+rVV10 on this structure."]}, "run_times": {"this_property": ["HSE06 single point with band energies (20 atoms, 18 k-points, bands at 9 k-points, spin-polarised): 2.8 min on 16 vCPUs (Intel Xeon)."]}}